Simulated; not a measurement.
{"series": "A free film of a compound in the phase tetragonal (P4₂/nmc) with (112) faces, 8 layers of cations thick, at its crystal's own lattice, with 2 × (H2O taken up) on each face of the cell", "what_changes": "the compound", "about": "These values are gathered from the members' own records, and the series may have further members that aren't given here. A pair of members is compared in the methods that have both. The methods disagree on it if two put it in opposite orders, each by more than any stated margin, and it's otherwise too close to tell if one is within that margin. Signs are counted likewise. A percentage is null where the mean size is within the margin. Agreement between methods doesn't show that they're right.", "quantities": [{"quantity": "the mean surface energy of its two faces, against free H2O at 0 K, in J/m²", "methods_and_checks": ["Single points, in VASP unless another code is named, on r²SCAN+rVV10 structures that the learned potential PET-MAD searched, at 0 K with static nuclei. One-shot HSE06 is HSE06's energy and levels on r²SCAN+rVV10's orbitals, without self-consistency. r²SCAN+rVV10's adsorption energies of water, with no vibrations, against 10 heats measured on oxides' powders: 39% off on average (our mark is 25%), and 10 are too large in size; the changes between them are 59% off (mark 50%), and 26 of 33 go the right way. This missed our marks. r²SCAN+rVV10's adsorption energies of water and ammonia, with no vibrations, against 6 from thermal desorption off single faces of TiO2 and MgO: 24% off on average (our mark is 25%), and 5 are too large in size; the changes between them are 40% off (mark 50%), and 6 of 6 go the right way. This met our marks. r²SCAN+rVV10's surface energies with water, against 7 measured on powders: 62% off on average (our mark is 25%), and 0 are too large in size; the changes between them are 92% off (mark 50%), and 13 of 17 go the right way. This missed our marks. A search with twice the effort, from another seed, found a lower form, by over 0.02 J/m², in 3 of 34 films with an ending or moved ions that keep their phase. The largest gain was 0.09 J/m², or 8% of their mean surface energy. The records give the forms so found, but a film with no such start may have missed as much."], "members": [{"member": "HfO2", "note": "A film that we count as having left this phase is 0.27 J/m² lower in r²SCAN+rVV10. Any faces with which it leaves its phase are passed over, so its faces needn't be those that it has at other thicknesses. The bare film that its change counts from is only metastable, 0.30 J/m² over one that has left the phase, in r²SCAN+rVV10.", "r²SCAN+rVV10": 0.205, "r²SCAN": 0.057, "PBEsol": 0.089, "LDA": 0.047, "one-shot HSE06": 0.057}, {"member": "ZrO2", "note": "A film that we count as having left this phase is 0.10 J/m² lower in r²SCAN+rVV10. Any faces with which it leaves its phase are passed over, so its faces needn't be those that it has at other thicknesses. The bare film that its change counts from is only metastable, 0.11 J/m² over one that has left the phase, in r²SCAN+rVV10.", "r²SCAN+rVV10": 0.227, "r²SCAN": 0.094, "PBEsol": 0.12, "LDA": 0.082, "one-shot HSE06": 0.094}, {"member": "Hf0.5Zr0.5O2", "note": "A film that we count as having left this phase is 0.29 J/m² lower in r²SCAN+rVV10. Any faces with which it leaves its phase are passed over, so its faces needn't be those that it has at other thicknesses.", "r²SCAN+rVV10": 0.305, "r²SCAN": 0.16, "PBEsol": 0.154, "LDA": 0.116, "one-shot HSE06": 0.161}], "agreement": {"margin": 0.02, "all methods": {"on_each_member's_sign": {"agree": 3, "disagree": 0}, "on_each_pair's_order": {"agree": 3, "disagree": 0}}, "r²SCAN against r²SCAN+rVV10": {"on_each_member's_sign": {"agree": 3, "disagree": 0}, "on_each_pair's_order": {"agree": 3, "disagree": 0}, "mean_difference": -0.142, "mean_absolute_difference_as_percent_of_the_mean_size": 57.8, "mean_absolute_difference_in_changes_between_members_as_percent_of_their_mean_size": 15.0}, "PBEsol against r²SCAN+rVV10": {"on_each_member's_sign": {"agree": 3, "disagree": 0}, "on_each_pair's_order": {"agree": 3, "disagree": 0}, "mean_difference": -0.125, "mean_absolute_difference_as_percent_of_the_mean_size": 50.7, "mean_absolute_difference_in_changes_between_members_as_percent_of_their_mean_size": 44.0}, "LDA against r²SCAN+rVV10": {"on_each_member's_sign": {"agree": 3, "disagree": 0}, "on_each_pair's_order": {"agree": 3, "disagree": 0}, "mean_difference": -0.164, "mean_absolute_difference_as_percent_of_the_mean_size": 66.8, "mean_absolute_difference_in_changes_between_members_as_percent_of_their_mean_size": 44.0}, "one-shot HSE06 against r²SCAN+rVV10": {"on_each_member's_sign": {"agree": 3, "disagree": 0}, "on_each_pair's_order": {"agree": 3, "disagree": 0}, "mean_difference": -0.142, "mean_absolute_difference_as_percent_of_the_mean_size": 57.7, "mean_absolute_difference_in_changes_between_members_as_percent_of_their_mean_size": 15.0}}}, {"quantity": "the film's energy over the compound's usual crystal, against free H2O at 0 K, in meV per cation", "methods_and_checks": ["Single points, in VASP unless another code is named, on r²SCAN+rVV10 structures that the learned potential PET-MAD searched, at 0 K with static nuclei. One-shot HSE06 is HSE06's energy and levels on r²SCAN+rVV10's orbitals, without self-consistency. r²SCAN+rVV10's adsorption energies of water, with no vibrations, against 10 heats measured on oxides' powders: 39% off on average (our mark is 25%), and 10 are too large in size; the changes between them are 59% off (mark 50%), and 26 of 33 go the right way. This missed our marks. r²SCAN+rVV10's adsorption energies of water and ammonia, with no vibrations, against 6 from thermal desorption off single faces of TiO2 and MgO: 24% off on average (our mark is 25%), and 5 are too large in size; the changes between them are 40% off (mark 50%), and 6 of 6 go the right way. This met our marks. r²SCAN+rVV10's surface energies with water, against 7 measured on powders: 62% off on average (our mark is 25%), and 0 are too large in size; the changes between them are 92% off (mark 50%), and 13 of 17 go the right way. This missed our marks. A search with twice the effort, from another seed, found a lower form, by over 0.02 J/m², in 3 of 34 films with an ending or moved ions that keep their phase. The largest gain was 0.09 J/m², or 8% of their mean surface energy. The records give the forms so found, but a film with no such start may have missed as much."], "members": [{"member": "HfO2", "note": "A film that we count as having left this phase is 0.27 J/m² lower in r²SCAN+rVV10. Any faces with which it leaves its phase are passed over, so its faces needn't be those that it has at other thicknesses. The bare film that its change counts from is only metastable, 0.30 J/m² over one that has left the phase, in r²SCAN+rVV10.", "r²SCAN+rVV10": 185.9, "r²SCAN": 163.7, "PBEsol": 160.1, "LDA": 127.8, "one-shot HSE06": 171.6}, {"member": "ZrO2", "note": "A film that we count as having left this phase is 0.10 J/m² lower in r²SCAN+rVV10. Any faces with which it leaves its phase are passed over, so its faces needn't be those that it has at other thicknesses. The bare film that its change counts from is only metastable, 0.11 J/m² over one that has left the phase, in r²SCAN+rVV10.", "r²SCAN+rVV10": 126.3, "r²SCAN": 106.8, "PBEsol": 113.2, "LDA": 78.3, "one-shot HSE06": 123.9}, {"member": "Hf0.5Zr0.5O2", "note": "A film that we count as having left this phase is 0.29 J/m² lower in r²SCAN+rVV10. Any faces with which it leaves its phase are passed over, so its faces needn't be those that it has at other thicknesses.", "r²SCAN+rVV10": 182.0, "r²SCAN": 159.9, "PBEsol": 150.7, "LDA": 118.0, "one-shot HSE06": 171.9}], "agreement": {"margin": 3.0, "all methods": {"on_each_member's_sign": {"agree": 3, "disagree": 0}, "on_each_pair's_order": {"agree": 2, "disagree": 0, "too_close_to_tell": 1}}, "r²SCAN against r²SCAN+rVV10": {"on_each_member's_sign": {"agree": 3, "disagree": 0}, "on_each_pair's_order": {"agree": 3, "disagree": 0}, "mean_difference": -21.3, "mean_absolute_difference_as_percent_of_the_mean_size": 12.9, "mean_absolute_difference_in_changes_between_members_as_percent_of_their_mean_size": 4.5}, "PBEsol against r²SCAN+rVV10": {"on_each_member's_sign": {"agree": 3, "disagree": 0}, "on_each_pair's_order": {"agree": 3, "disagree": 0}, "mean_difference": -23.4, "mean_absolute_difference_as_percent_of_the_mean_size": 14.2, "mean_absolute_difference_in_changes_between_members_as_percent_of_their_mean_size": 30.5}, "LDA against r²SCAN+rVV10": {"on_each_member's_sign": {"agree": 3, "disagree": 0}, "on_each_pair's_order": {"agree": 3, "disagree": 0}, "mean_difference": -56.7, "mean_absolute_difference_as_percent_of_the_mean_size": 34.4, "mean_absolute_difference_in_changes_between_members_as_percent_of_their_mean_size": 26.8}, "one-shot HSE06 against r²SCAN+rVV10": {"on_each_member's_sign": {"agree": 3, "disagree": 0}, "on_each_pair's_order": {"agree": 2, "disagree": 0, "too_close_to_tell": 1}, "mean_difference": -8.93, "mean_absolute_difference_as_percent_of_the_mean_size": 5.4, "mean_absolute_difference_in_changes_between_members_as_percent_of_their_mean_size": 20.0}}}, {"quantity": "the film's gap, in eV", "methods_and_checks": ["Single points, in VASP unless another code is named, on r²SCAN+rVV10 structures that the learned potential PET-MAD searched, at 0 K with static nuclei. One-shot HSE06 is HSE06's energy and levels on r²SCAN+rVV10's orbitals, without self-consistency. The crystals' ionisation energies in HSE06, one-shot or self-consistent, against 9 from photoemission on oxides and GaN: 7% off on average (our mark is 10%), and 3 are too large in size; the changes between them are 71% off (mark 50%), and 24 of 27 go the right way. This missed our marks. A search with twice the effort, from another seed, found a lower form, by over 0.02 J/m², in 3 of 34 films with an ending or moved ions that keep their phase. The largest gain was 0.09 J/m², or 8% of their mean surface energy. The records give the forms so found, but a film with no such start may have missed as much. With hydrogen on the faces, the levels depend on which of several nearly tied arrangements is lowest. In 33 of our first 94 watered films with several forms, those within 0.1 eV of each other differed by over 0.5 eV in the vacuum's step, and by up to 1.9 eV, or 30% of an ionisation energy. One-shot gaps are wider than self-consistent ones by 10% in TiO2, 32% in CeO2, and within 5% of them in our other compounds that had both."], "members": [{"member": "HfO2", "note": "A film that we count as having left this phase is 0.27 J/m² lower in r²SCAN+rVV10. Any faces with which it leaves its phase are passed over, so its faces needn't be those that it has at other thicknesses. The bare film that its change counts from is only metastable, 0.30 J/m² over one that has left the phase, in r²SCAN+rVV10.", "r²SCAN+rVV10": 5.35, "one-shot HSE06": 6.58}, {"member": "ZrO2", "note": "A film that we count as having left this phase is 0.10 J/m² lower in r²SCAN+rVV10. Any faces with which it leaves its phase are passed over, so its faces needn't be those that it has at other thicknesses. The bare film that its change counts from is only metastable, 0.11 J/m² over one that has left the phase, in r²SCAN+rVV10.", "r²SCAN+rVV10": 4.75, "one-shot HSE06": 5.97}, {"member": "Hf0.5Zr0.5O2", "note": "A film that we count as having left this phase is 0.29 J/m² lower in r²SCAN+rVV10. Any faces with which it leaves its phase are passed over, so its faces needn't be those that it has at other thicknesses.", "r²SCAN+rVV10": 4.3, "one-shot HSE06": 5.56}], "agreement": {"margin": 0.05, "one-shot HSE06 against r²SCAN+rVV10": {"on_each_member's_sign": {"agree": 3, "disagree": 0}, "on_each_pair's_order": {"agree": 3, "disagree": 0}, "mean_difference": 1.24, "mean_absolute_difference_as_percent_of_the_mean_size": 25.8, "mean_absolute_difference_in_changes_between_members_as_percent_of_their_mean_size": 3.8}}}, {"quantity": "the crystal's ionisation energy through the film's faces, as their mean, in eV", "methods_and_checks": ["Single points, in VASP unless another code is named, on r²SCAN+rVV10 structures that the learned potential PET-MAD searched, at 0 K with static nuclei. One-shot HSE06 is HSE06's energy and levels on r²SCAN+rVV10's orbitals, without self-consistency. The crystals' ionisation energies in HSE06, one-shot or self-consistent, against 9 from photoemission on oxides and GaN: 7% off on average (our mark is 10%), and 3 are too large in size; the changes between them are 71% off (mark 50%), and 24 of 27 go the right way. This missed our marks. A search with twice the effort, from another seed, found a lower form, by over 0.02 J/m², in 3 of 34 films with an ending or moved ions that keep their phase. The largest gain was 0.09 J/m², or 8% of their mean surface energy. The records give the forms so found, but a film with no such start may have missed as much. With hydrogen on the faces, the levels depend on which of several nearly tied arrangements is lowest. In 33 of our first 94 watered films with several forms, those within 0.1 eV of each other differed by over 0.5 eV in the vacuum's step, and by up to 1.9 eV, or 30% of an ionisation energy. One-shot gaps are wider than self-consistent ones by 10% in TiO2, 32% in CeO2, and within 5% of them in our other compounds that had both."], "members": [{"member": "HfO2", "note": "A film that we count as having left this phase is 0.27 J/m² lower in r²SCAN+rVV10. Any faces with which it leaves its phase are passed over, so its faces needn't be those that it has at other thicknesses. The bare film that its change counts from is only metastable, 0.30 J/m² over one that has left the phase, in r²SCAN+rVV10.", "r²SCAN+rVV10": 6.95, "one-shot HSE06": 7.66}, {"member": "ZrO2", "note": "A film that we count as having left this phase is 0.10 J/m² lower in r²SCAN+rVV10. Any faces with which it leaves its phase are passed over, so its faces needn't be those that it has at other thicknesses. The bare film that its change counts from is only metastable, 0.11 J/m² over one that has left the phase, in r²SCAN+rVV10.", "r²SCAN+rVV10": 6.98, "one-shot HSE06": 7.7}, {"member": "Hf0.5Zr0.5O2", "note": "A film that we count as having left this phase is 0.29 J/m² lower in r²SCAN+rVV10. Any faces with which it leaves its phase are passed over, so its faces needn't be those that it has at other thicknesses.", "r²SCAN+rVV10": 6.72, "one-shot HSE06": 7.43}], "agreement": {"margin": 0.05, "one-shot HSE06 against r²SCAN+rVV10": {"on_each_member's_sign": {"agree": 3, "disagree": 0}, "on_each_pair's_order": {"agree": 2, "disagree": 0, "too_close_to_tell": 1}, "mean_difference": 0.713, "mean_absolute_difference_as_percent_of_the_mean_size": 10.4, "mean_absolute_difference_in_changes_between_members_as_percent_of_their_mean_size": 3.8}}}, {"quantity": "the energy of the change from the bare film, against free H2O at 0 K, in eV for each (H2O taken up)", "methods_and_checks": ["Single points, in VASP unless another code is named, on r²SCAN+rVV10 structures that the learned potential PET-MAD searched, at 0 K with static nuclei. One-shot HSE06 is HSE06's energy and levels on r²SCAN+rVV10's orbitals, without self-consistency. r²SCAN+rVV10's adsorption energies of water, with no vibrations, against 10 heats measured on oxides' powders: 39% off on average (our mark is 25%), and 10 are too large in size; the changes between them are 59% off (mark 50%), and 26 of 33 go the right way. This missed our marks. r²SCAN+rVV10's adsorption energies of water and ammonia, with no vibrations, against 6 from thermal desorption off single faces of TiO2 and MgO: 24% off on average (our mark is 25%), and 5 are too large in size; the changes between them are 40% off (mark 50%), and 6 of 6 go the right way. This met our marks. r²SCAN+rVV10's surface energies with water, against 7 measured on powders: 62% off on average (our mark is 25%), and 0 are too large in size; the changes between them are 92% off (mark 50%), and 13 of 17 go the right way. This missed our marks. A search with twice the effort, from another seed, found a lower form, by over 0.02 J/m², in 3 of 34 films with an ending or moved ions that keep their phase. The largest gain was 0.09 J/m², or 8% of their mean surface energy. The records give the forms so found, but a film with no such start may have missed as much."], "members": [{"member": "HfO2", "note": "A film that we count as having left this phase is 0.27 J/m² lower in r²SCAN+rVV10. Any faces with which it leaves its phase are passed over, so its faces needn't be those that it has at other thicknesses. The bare film that its change counts from is only metastable, 0.30 J/m² over one that has left the phase, in r²SCAN+rVV10.", "r²SCAN+rVV10": -2.136, "r²SCAN": -2.016, "PBEsol": -1.832, "LDA": -2.118, "one-shot HSE06": -1.857}, {"member": "ZrO2", "note": "A film that we count as having left this phase is 0.10 J/m² lower in r²SCAN+rVV10. Any faces with which it leaves its phase are passed over, so its faces needn't be those that it has at other thicknesses. The bare film that its change counts from is only metastable, 0.11 J/m² over one that has left the phase, in r²SCAN+rVV10.", "r²SCAN+rVV10": -1.942, "r²SCAN": -1.803, "PBEsol": -1.668, "LDA": -2.026, "one-shot HSE06": -1.66}], "agreement": {"margin": 0.03, "all methods": {"on_each_member's_sign": {"agree": 2, "disagree": 0}, "on_each_pair's_order": {"agree": 1, "disagree": 0}}, "r²SCAN against r²SCAN+rVV10": {"on_each_member's_sign": {"agree": 2, "disagree": 0}, "on_each_pair's_order": {"agree": 1, "disagree": 0}, "mean_difference": 0.13, "mean_absolute_difference_as_percent_of_the_mean_size": 6.4, "mean_absolute_difference_in_changes_between_members_as_percent_of_their_mean_size": 9.8}, "PBEsol against r²SCAN+rVV10": {"on_each_member's_sign": {"agree": 2, "disagree": 0}, "on_each_pair's_order": {"agree": 1, "disagree": 0}, "mean_difference": 0.289, "mean_absolute_difference_as_percent_of_the_mean_size": 14.2, "mean_absolute_difference_in_changes_between_members_as_percent_of_their_mean_size": 15.5}, "LDA against r²SCAN+rVV10": {"on_each_member's_sign": {"agree": 2, "disagree": 0}, "on_each_pair's_order": {"agree": 1, "disagree": 0}, "mean_difference": -0.033, "mean_absolute_difference_as_percent_of_the_mean_size": 2.5, "mean_absolute_difference_in_changes_between_members_as_percent_of_their_mean_size": 52.6}, "one-shot HSE06 against r²SCAN+rVV10": {"on_each_member's_sign": {"agree": 2, "disagree": 0}, "on_each_pair's_order": {"agree": 1, "disagree": 0}, "mean_difference": 0.281, "mean_absolute_difference_as_percent_of_the_mean_size": 13.8, "mean_absolute_difference_in_changes_between_members_as_percent_of_their_mean_size": 1.5}}}, {"quantity": "the mean surface stress, in N/m", "methods_and_checks": ["Single points, in VASP unless another code is named, on r²SCAN+rVV10 structures that the learned potential PET-MAD searched, at 0 K with static nuclei. One-shot HSE06 is HSE06's energy and levels on r²SCAN+rVV10's orbitals, without self-consistency. It hasn't been checked against measurements. A search with twice the effort, from another seed, found a lower form, by over 0.02 J/m², in 3 of 34 films with an ending or moved ions that keep their phase. The largest gain was 0.09 J/m², or 8% of their mean surface energy. The records give the forms so found, but a film with no such start may have missed as much."], "members": [{"member": "HfO2", "note": "A film that we count as having left this phase is 0.27 J/m² lower in r²SCAN+rVV10. Any faces with which it leaves its phase are passed over, so its faces needn't be those that it has at other thicknesses. The bare film that its change counts from is only metastable, 0.30 J/m² over one that has left the phase, in r²SCAN+rVV10.", "r²SCAN+rVV10": 0.24}, {"member": "ZrO2", "note": "A film that we count as having left this phase is 0.10 J/m² lower in r²SCAN+rVV10. Any faces with which it leaves its phase are passed over, so its faces needn't be those that it has at other thicknesses. The bare film that its change counts from is only metastable, 0.11 J/m² over one that has left the phase, in r²SCAN+rVV10.", "r²SCAN+rVV10": 0.38}, {"member": "Hf0.5Zr0.5O2", "note": "A film that we count as having left this phase is 0.29 J/m² lower in r²SCAN+rVV10. Any faces with which it leaves its phase are passed over, so its faces needn't be those that it has at other thicknesses.", "r²SCAN+rVV10": 1.18}]}]}